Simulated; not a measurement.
{"formula": "Al7Se10", "space_group": "R32", "property": "refractive index and optical absorption", "method": {"name": "r²SCAN+rVV10 by independent particles, moved to HSE06's gap, without excitons, local fields, phonons or spin–orbit coupling", "program": "dft", "known_error": "In our tests on 54 crystals with direct gaps over 1.2 eV, it missed the refractive index measured below the gap by 3% on average, while Abbe numbers were about a quarter too high, and absorption near the edge was often only half the measured."}, "notes": ["The onsets share the error of HSE06's gap. In our tests on 150 semiconductors to which it gave 1 to 4 eV, HSE06 missed the measured gap by 0.3 eV on average, and was up to about 1 eV too narrow in ionic ones.", "Coordinates of k are in the reciprocal axes of the conventional cell.", "The remaining notes are on the crystal's structure and ground state.", "The gap in r²SCAN+rVV10 is typically 20 to 30% too narrow, by our tests."], "structure": {"cell": {"a": 13.341, "c": 16.745}, "sites": [["Al", "6c", 0, 0, 0.0766], ["Al", "18f", 0.006, 0.5901, 0.7491], ["Al", "18f", 0.0789, 0.8846, 0.2716], ["Se", "6c", 0, 0, 0.3268], ["Se", "9d", 0.4174, 0, 0], ["Se", "9e", 0.8207, 0, 0.5], ["Se", "18f", 0.0317, 0.5664, 0.3912], ["Se", "18f", 0.0607, 0.1913, 0.1322]], "relaxed_in": "r²SCAN+rVV10", "starting_structure": "a guess, made by putting other elements into another crystal's structure, and relaxing or resizing it with learned potentials"}, "values": {"refractive_index_at_long_wavelengths": 2.35, "electronic_permittivity": 5.51, "refractive_index_at_589_nm": 2.46, "refractive_index_at_589_nm_by_polarisation": {"across c": 2.46, "along c": 2.47}, "birefringence_at_long_wavelengths": 0.007, "birefringence_at_589_nm": 0.013, "abbe_number": 16, "onset_of_direct_absorption_at_1_per_μm_eV": 3.25, "onset_above_band_gap_eV": 0.21, "onset_of_direct_absorption_at_10_per_μm_eV": 4.14, "direct_absorption_at_589_nm_per_μm": 0, "efficiency_of_an_ideal_solar_cell_0.5_μm_thick_by_direct_absorption_percent": 2.3}, "ground_state": {"method": "r²SCAN+rVV10", "program": "dft", "energy_above_hull_meV_per_atom": 6, "magnetic_order": "none"}, "notes_on_the_results": {"notes": ["Every transition is moved up by 0.50 eV, which makes the least direct gap 3.06 eV, as in HSE06. That is also its band gap, to within 0.02 eV.", "The transition across r²SCAN+rVV10's least direct gap, at a point near k = (0, 0, 0.8), is weak: its Kane energy 2|p|²/m is 0.01 eV, as a mean over polarisations (0.00 across c and 0.03 along c). The first transition at that point whose mean Kane energy is 1 eV or more lies 1.19 eV higher.", "Some polarisation reaches 1 per μm at 3.23 eV, and at 3.46 eV all of them do, a spread of 0.23 eV. By axis, it is first reached at 3.46 eV across c and 3.23 eV along c. In between, the strongest absorption falls back to 1.4 per μm, at 3.36 eV.", "Up to 10 eV, the mean ε₂, smoothed by 0.1 eV, has a peak of 12 at 6.4 eV.", "Sunlight (AM1.5G) offers 1.6 mA/cm² above the band gap of 3.05 eV, of which a film 500 nm thick on a mirror, with no reflection at its front, absorbs 0.9. With only the radiative loss of a perfect absorber with that gap, a film's efficiency would be 2.3%."]}, "run_times": {"this_property": ["HSE06 single point with band energies (34 atoms, 3×3×3 k-mesh, bands at 7 k-points): 2.7 min on 32 vCPUs (AMD EPYC).", "r²SCAN+rVV10 single point with independent-particle optics (34 atoms, 3×3×3 k-mesh, 337 bands, k·p interpolation between the k-points): 63 s on 16 vCPUs (AMD EPYC).", "r²SCAN+rVV10 single point with independent-particle optics (34 atoms, 3×3×3 k-mesh, 1 k-point for the optics, 68 empty bands): 47 s on 16 vCPUs (AMD EPYC).", "Together these used 1.9 vCPU-hours."]}}